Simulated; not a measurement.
{"formula": "C3H16Cd2N2O14S3", "space_group": "P-1", "property": "relaxed structure and formation energy", "method": {"name": "r²SCAN+rVV10", "program": "dft", "known_error": "On molecular and organic crystals with hydrogen in our tests, none with a Hubbard U, it put 14 formation energies 0.1 eV per atom below their measured enthalpies, and made volumes 5% too small, on average. Its competing phases and elements may have used any of our builds. Put on one zero, their energies agreed within 0.13 meV per atom in nine of ten, but about one magnetic run in fifty ended in another state."}, "notes": ["The hull is built from a list of measured and predicted phases of these elements, in the same method. Most of those were relaxed by a learned potential and then loosely by DFT, which in a few left the potential's cell as it was.", "The formation energy leaves out zero-point energy, which matters with so much hydrogen, and in our tests those of compounds rich in N–H bonds lay 0.06 to 0.19 eV per atom below their measured enthalpies.", "An organic compound can lie far above the hull and still keep, since its bonds change only over high barriers.", "The groups are judged by their atoms' distances, and leave out bonds to metals.", "A label such as N1 counts that element's sites, in the structure's order.", "Our list of phases has no other structure of this formula, so none was compared.", "The gap in r²SCAN+rVV10 is typically 20 to 30% too narrow, by our tests."], "structure": {"cell": {"a": 8.183, "b": 8.587, "c": 11.136, "alpha": 83.98, "beta": 73.14, "gamma": 75.34}, "sites": [["N", "2i", 0.1391, 0.3105, 0.217], ["N", "2i", 0.3226, 0.2518, 0.8043], ["H", "2i", 0.022, 0.3659, 0.1973], ["H", "2i", 0.0506, 0.8663, 0.1083], ["H", "2i", 0.0941, -0.0048, 0.8063], ["H", "2i", 0.1636, 0.3843, 0.2729], ["H", "2i", 0.1097, 0.1936, 0.0158], ["H", "2i", 0.1233, 0.2065, 0.2702], ["H", "2i", 0.2142, 0.2324, 0.7842], ["H", "2i", 0.283, 0.3891, 0.0448], ["H", "2i", 0.2894, 0.6913, 0.126], ["H", "2i", 0.2494, 0.0389, 0.0799], ["H", "2i", 0.2871, 0.3678, 0.8357], ["H", "2i", 0.3851, 0.5733, 0.2153], ["H", "2i", 0.4038, 0.23, 0.1214], ["H", "2i", 0.4217, 0.2447, 0.7214], ["H", "2i", 0.3791, 0.011, 0.8623], ["H", "2i", 0.5052, 0.1289, 0.8999], ["Cd", "2i", 0.0499, 0.786, 0.3676], ["Cd", "2i", 0.4518, 0.7238, 0.6062], ["C", "2i", 0.28, 0.2752, 0.0978], ["C", "2i", 0.2428, 0.1535, 0.0264], ["C", "2i", 0.3734, 0.1259, 0.8979], ["S", "2i", 0.1999, 0.5027, 0.5578], ["S", "2i", 0.2578, 0.6863, 0.8745], ["S", "2i", 0.3053, 1.0021, 0.4182], ["O", "2i", 0.0384, 0.1119, 0.8112], ["O", "2i", 0.084, 0.4111, 0.6485], ["O", "2i", 0.1003, 0.671, 0.5457], ["O", "2i", 0.1477, 0.5685, 0.9039], ["O", "2i", 0.1628, 1.0056, 0.3588], ["O", "2i", 0.2048, 0.8062, 0.776], ["O", "2i", 0.2319, 0.0627, 0.5464], ["O", "2i", 0.2375, 0.7746, 0.9874], ["O", "2i", 0.2984, 0.6742, 0.2125], ["O", "2i", 0.2674, 0.4283, 0.4331], ["O", "2i", 0.3492, 0.5015, 0.6082], ["O", "2i", 0.4224, 0.0995, 0.3368], ["O", "2i", 0.4072, 0.8317, 0.4244], ["O", "2i", 0.4451, 0.6063, 0.8205]], "relaxed_in": "r²SCAN+rVV10", "before_relaxation": {"source": "a measured one from the Crystallography Open Database", "space_group": "P-1", "cell": {"a": 8.38, "b": 8.658, "c": 11.325, "alpha": 84.93, "beta": 72.41, "gamma": 75.74}, "sites": [["N", "2i", 0.1334, 0.2941, 0.2197], ["N", "2i", 0.3125, 0.2729, 0.8073], ["H", "2i", 0.0285, 0.3049, 0.2123], ["H", "2i", 0.0544, 0.8465, 0.098], ["H", "2i", 0.1049, 0.0283, 0.7997], ["H", "2i", 0.1344, 0.3752, 0.2624], ["H", "2i", 0.1428, 0.1654, 0.0172], ["H", "2i", 0.1623, 0.203, 0.2594], ["H", "2i", 0.2133, 0.2578, 0.8025], ["H", "2i", 0.2272, 0.3928, 0.0529], ["H", "2i", 0.2577, 0.6727, 0.1535], ["H", "2i", 0.2917, 0.0573, 0.0642], ["H", "2i", 0.2955, 0.3695, 0.8366], ["H", "2i", 0.3582, 0.5587, 0.2226], ["H", "2i", 0.3718, 0.2826, 0.1038], ["H", "2i", 0.3882, 0.2645, 0.7323], ["H", "2i", 0.4002, 0.0467, 0.8575], ["H", "2i", 0.4889, 0.167, 0.8942], ["Cd", "2i", 0.0406, 0.7824, 0.3695], ["Cd", "2i", 0.4509, 0.73, 0.6099], ["C", "2i", 0.2576, 0.2929, 0.0957], ["C", "2i", 0.2585, 0.1567, 0.0215], ["C", "2i", 0.3795, 0.1514, 0.8911], ["S", "2i", 0.2033, 0.5078, 0.5545], ["S", "2i", 0.2614, 0.6974, 0.8802], ["S", "2i", 0.3086, 0.9916, 0.4194], ["O", "2i", 0.0342, 0.1186, 0.8102], ["O", "2i", 0.0893, 0.4177, 0.6422], ["O", "2i", 0.1034, 0.6693, 0.5391], ["O", "2i", 0.1429, 0.5927, 0.9119], ["O", "2i", 0.1803, 0.9803, 0.3566], ["O", "2i", 0.2168, 0.8152, 0.7827], ["O", "2i", 0.222, 0.0519, 0.5468], ["O", "2i", 0.2527, 0.7842, 0.9886], ["O", "2i", 0.2702, 0.6442, 0.217], ["O", "2i", 0.2789, 0.4275, 0.4333], ["O", "2i", 0.3406, 0.5159, 0.6087], ["O", "2i", 0.4129, 0.0968, 0.3441], ["O", "2i", 0.4214, 0.8319, 0.4274], ["O", "2i", 0.437, 0.6072, 0.8243]]}}, "values": {"formation_energy_eV_per_atom": -0.987, "energy_above_hull_meV_per_atom": 69, "cohesive_energy_eV_per_atom": 4.03, "band_gap_eV": 4.94, "gap_is_direct": false, "least_direct_gap_eV": 4.97, "density_g_per_cm3": 2.87, "volume_Å3_per_atom": 9.05, "magnetic_order": "none", "covalent_groups_of_non_metals_per_formula_unit": {"C3H12N2": 1, "H2O": 2, "SO4": 3}, "dimensions_of_bonding": 2, "is_polar": false, "nearest_neighbours_Å": {"H–O": 0.97, "N–H": 1.02, "H–C": 1.09, "S–O": 1.47, "Cd–O": 2.22}, "neighbours": {"N1 and N2": "3 H at 1.02 to 1.03 Å and 1 C at 1.48 to 1.49 Å", "H1, H6, H7, H11 and H14": "1 N at 1.03 Å, facing 1 O at 1.86 to 1.97 Å (N–H···O 150 to 164°)", "H2, H9 and H12": "1 O at 0.97 to 0.98 Å, facing 1 O at 1.75 to 1.79 Å (O–H···O 163 to 166°)", "H3": "1 O at 0.99 Å, facing 1 O at 1.66 Å (O–H···O 171°)", "H4": "1 N at 1.02 Å, facing 1 O at 2.29 Å (N–H···O 152°)", "H5, H8, H10, H13, H15 and H16": "1 C at 1.09 Å", "Cd1 and Cd2": "6 O at 2.22 to 2.48 Å [CdO₆ octahedron, uneven bonds, angles 59 to 112°]", "C1 and C3": "2 H at 1.09 Å (109° apart), 1 N at 1.48 to 1.49 Å and 1 C at 1.51 to 1.52 Å (N–C–C 110 to 111°)", "C2": "2 H at 1.09 Å (107° apart) and 2 C at 1.51 and 1.52 Å (C–C–C 112°)", "S1, S2 and S3": "4 O at 1.47 to 1.50 Å", "O1 and O9": "2 H at 0.97 to 0.99 Å (107 to 110° apart) and 1 Cd at 2.32 Å", "O2, O3, O5, O6, O7, O10, O11, O12, O13 and O14": "1 S at 1.47 to 1.50 Å and 1 Cd at 2.22 to 2.48 Å (S–O–Cd 94 to 135°)", "O4 and O8": "1 S at 1.47 to 1.48 Å"}, "lowest_mixture_of_other_formulas": [{"formula": "NH4HCO3", "space_group": "Pccn", "share_of_atoms": 0.5, "formation_energy_eV_per_atom": -0.965, "structure_is_from": "the Materials Project"}, {"formula": "H2O", "space_group": "R-3", "share_of_atoms": 0.169, "formation_energy_eV_per_atom": -1.067, "structure_is_from": "the Materials Project"}, {"formula": "CdSO4·H2O", "space_group": "P2_1/c", "share_of_atoms": 0.169, "formation_energy_eV_per_atom": -1.428, "structure_is_from": "the Materials Project"}, {"formula": "CO2", "space_group": "Pa-3", "share_of_atoms": 0.075, "formation_energy_eV_per_atom": -1.384, "structure_is_from": "the Materials Project"}, {"formula": "CdS", "space_group": "P6_3mc", "share_of_atoms": 0.062, "formation_energy_eV_per_atom": -0.786, "structure_is_from": "the Materials Project"}, {"formula": "S", "share_of_atoms": 0.025}], "energy_above_that_mixture_meV_per_atom": 69}, "measured": ["The calculation began from the structure of COD 7011827 (Paul et al., Journal of the Chemical Society Dalton Transactions, 2002, doi:10.1039/b204482j).", "Measured: volume 9.49 Å³/atom (293 K, diffraction)."], "notes_on_the_results": {"notes": ["DFT reaches this structure both by itself and after a learned potential has taken the relaxation's first steps. No distortion of lower symmetry was looked for, except any that an order of spins or orbitals brings, so the crystal may be unstable against one.", "Through its 6 O, Cd1 shares corners with 4 S. Through its 6 O, Cd2 shares an edge with 1 S, and corners with 4 S. Through their 4 O, S1 and S3 each share corners with 4 Cd. Through its 4 O, S2 shares an edge with 1 Cd. That count leaves out N and C.", "The strongest bonds, judged by their lengths, form layers and separate C₃H₁₂N₂ groups, and the shortest contact between those is H–O at 1.75 Å. That joins two of one kind of part, and not parts of different kinds. Between atoms other than H it is O–O at 2.71 Å.", "The formation energy is relative to N₂ molecules, H₂ molecules, hcp Cd, graphite, orthorhombic S₈ and O₂ molecules.", "No moments survive from a start with parallel spins.", "The band gap is indirect, from a point near k = (0.61, 0.4, 0.27) to Γ. The least direct gap lies at Γ. Here k is in the reciprocal axes of the conventional cell."]}, "run_times": {"relaxation_and_ground_state": ["The learned potential PET-MAD, first guess at the structure, which DFT may not use (80 atoms): 48 s on 4 vCPUs (AMD EPYC).", "r²SCAN+rVV10 single point, 2 runs (80 atoms, 18 k-points, spin-polarised): 20 to 22 s each on 16 vCPUs (AMD EPYC).", "r²SCAN+rVV10 relaxation, 4 runs (80 atoms): from 18 s (12 k-points, 3 steps) to 67 s (18 k-points, 14 steps) on 16 vCPUs (AMD EPYC), summing to 2.5 min.", "r²SCAN+rVV10 single point with band energies, 3 runs (80 atoms, 18 k-points): from 17 s (bands at 15 k-points) to 57 s (bands at 95 k-points) on 16 vCPUs (AMD EPYC), summing to 1.8 min.", "Together these used 83 vCPU-minutes."]}}